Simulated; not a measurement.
{"formula": "PbCO3", "space_group": "Pnma", "property": "refractive index and optical absorption", "method": {"name": "r²SCAN by independent particles, moved to HSE06's gap, without excitons, local fields, phonons or spin–orbit coupling", "program": "dft", "known_error": "In our tests on 54 crystals with direct gaps over 1.2 eV, it missed the refractive index measured below the gap by 3% on average, while Abbe numbers were about a quarter too high, and absorption near the edge was often only half the measured."}, "notes": ["Local fields, which are strong in a molecule or a molecular ion, would lower the index most along its bonds, and can halve the birefringence, though they hardly changed a carbonate's. If p, d or f levels of Pb form a band edge, spin–orbit coupling mixes them, which can brighten a weak or forbidden transition, though not one that parity forbids, and can shrink the spread between polarisations.", "The onsets share the error of HSE06's gap. In our tests on 56 compounds of Tl, Pb or Bi, HSE06 without spin–orbit coupling missed the measured gap by 0.5 eV on average, and was usually too wide.", "The remaining notes are on the crystal's structure and ground state.", "The gap in r²SCAN is typically 20 to 30% too narrow, by our tests.", "With spin–orbit coupling a gap in r²SCAN is usually too narrow, so it needn't be nearer the real one than the gap without."], "caution": "Some of these results are doubtful; see the notes after them.", "structure": {"cell": {"a": 6.095, "b": 5.189, "c": 8.529}, "sites": [["Pb", "4c", 0.2459, 0.25, 0.0831], ["C", "4c", 0.0886, 0.25, 0.7397], ["O", "4c", 0.097, 0.25, 0.5887], ["O", "8d", 0.0906, 0.0351, 0.8154]], "relaxed_in": "r²SCAN", "starting_structure": "a measured one from the Crystallography Open Database"}, "values": {"refractive_index_at_long_wavelengths": 1.96, "electronic_permittivity": 3.86, "refractive_index_at_589_nm": 2.01, "refractive_index_at_589_nm_by_polarisation": {"along a": 1.84, "along b": 2.09, "along c": 2.09}, "birefringence_at_long_wavelengths": 0.234, "birefringence_at_589_nm": 0.256, "abbe_number": 31, "onset_of_direct_absorption_at_1_per_μm_eV": 5.2, "onset_above_band_gap_eV": 0.57, "onset_of_direct_absorption_at_10_per_μm_eV": 5.71, "direct_absorption_at_589_nm_per_μm": 0, "efficiency_of_an_ideal_solar_cell_0.5_μm_thick_by_direct_absorption_percent": 0.0}, "measured": ["Measured: refractive index 2.08 (cerussite, at 589 nm, single value).", "Measured: refractive index 2.08 (cerussite, at 589 nm).", "Measured: refractive index 2.074 (along c, visible-light principal index beta).", "Measured: refractive index 2.08 (cerussite, at 589 nm, single listed value).", "Measured: refractive index 1.99 (cerussite, at 589 nm, mean over optical directions).", "Measured: size of the birefringence 0.274 (cerussite, single crystal, at 589 nm).", "Measured: size of the birefringence 0.275 (cerussite, at 589 nm).", "Measured: size of the birefringence 0.274 (cerussite, single crystal, natural gem mineral)."], "ground_state": {"method": "r²SCAN", "program": "dft", "energy_above_hull_meV_per_atom": 0, "magnetic_order": "none"}, "notes_on_the_results": {"notes": ["Every transition is moved up by 0.82 eV, which makes the least direct gap 4.71 eV, as in HSE06. The band gap in HSE06 is 4.63 eV, and without phonons nothing is absorbed between the two.", "The transition across r²SCAN's least direct gap, at Γ, is forbidden or nearly so: its Kane energy 2|p|²/m is under 0.01 eV. The first transition at that point whose mean Kane energy is 1 eV or more lies 0.80 eV higher.", "Direct absorption that is under 1 per μm, but can still matter in a thick piece, begins at the least direct gap of 4.71 eV.", "Some polarisation reaches 1 per μm at 5.09 eV, and at 5.87 eV all of them do, a spread of 0.78 eV. By axis, it is first reached at 5.87 eV along a, 5.12 eV along b and 5.09 eV along c.", "Up to 12 eV, the mean ε₂, smoothed, has peaks of 6.9 at 6.3 eV, 6.1 at 7.2 eV and 7.4 at 8.3 eV.", "Spin–orbit coupling, which is left out, narrows the least direct gap by 0.27 eV, and may move the onsets by as much."]}, "run_times": {"this_property": ["HSE06 single point with band energies (20 atoms, 24 k-points, bands at 5 k-points): 18 s on 16 vCPUs (AMD EPYC).", "r²SCAN single point with independent-particle optics, 2 runs (20 atoms, 72 k-points): 16 s (1 k-point for the optics, 35 empty bands) and 17 min (59 empty bands) on 4 vCPUs.", "Together these used 75 vCPU-minutes."]}}